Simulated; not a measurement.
{"material": "amorphous B₅₅Mg₂₉Ca₁₆ oxide", "family": "silicate glasses and oxynitrides", "design": {"base": "B", "second": "Mg", "second_percent": 29, "third": "Ca", "third_percent": 16, "fourth": null, "fourth_percent": 0, "nitrogen": 0}, "nominal_atomic_percent": {"B": 24.18, "Ca": 7.03, "Mg": 12.75, "O": 56.04}, "method": "The learned potential PET-MAD-S 1.6 cooled 6 melts of about 99 atoms (starting temperature 2800 to 3200 K) at 78 to 88 K/ps, with its pressure corrected to DFT's, to 45% of their starting temperature, and then to 300 K in a few ps. r²SCAN+rVV10 then relaxed each glass's atoms and volume at 0 K. Springs kept the hot anions from pairing. So fast a quench leaves more disorder than a real glass has, and the composition may really crystallise or unmix. VASP then calculated the cells in r²SCAN+rVV10 at one k-point, without spin. A cell counts as relaxed if no force is over 0.15 eV/Å. A learned potential proposes how the ions follow a strain or a field, and directions in which it slides are pinned. That can leave one cell's modulus a fifth too high. The moduli are Voigt's averages, an upper bound. Neighbours are counted within 1.32 times the cation's usual distance to its three nearest anions, and their means are over the cations. The mean bond length averages each kind of bond's median. The formation energy is from the elements' crystals and molecules, whose runs had their own cutoff and k-meshes, with no correction. The electrons' responses are plain r²SCAN's. The spectrum is of independent electrons on a finer mesh, with the empty bands raised by HSE06's shift. Tauc's line is fitted where α is 30,000 to 200,000 per cm, and no gap is given where it ends well below the cells' lowest transitions. The index is at 633 nm, from ε∞ in a finite field, with that spectrum's dispersion.", "check_against_measurements": {"summary": "Against measurements on dense films and bulk glasses of oxides and oxynitrides, this method's mean error, and its root-mean-square error in a change, were: density 1% low and 5% (45 cases); Young's modulus 18% low and 21% (29 cases); index 1% high and 3% (34 cases); dielectric constant κ 3% low and 37% (76 cases); Tauc gap 13% low and 23% (31 cases, and 1 with no value). Over amorphous materials of all sorts, they were 1% high and 2% for 50 bond lengths, and 1% high and 13% for 53 coordination numbers. No formation energy or thermal conductivity was compared.", "properties": {"density": {"bar": "met", "least_change_taken_as_resolved": "12%"}, "Young's modulus": {"bar": "missed, with an error in a change of 21% (23% among films), against a bar of 11% and 64% for predicting no change", "least_change_taken_as_resolved": "26%"}, "refractive index": {"bar": "missed, with an error in a change of 4.1% among films, against a bar of 3.5% and 19% for predicting no change", "least_change_taken_as_resolved": "7%"}, "dielectric constant κ": {"bar": "missed, with an error in a change of 37% (45% among films), against a bar of 15% and 90% for predicting no change", "least_change_taken_as_resolved": "57%"}, "Tauc gap": {"bar": "missed, with an error in a change of 23%, against a bar of 9% and 39% for predicting no change", "least_change_taken_as_resolved": "26%"}, "mean bond length": {"bar": "missed, with an error in a change of 2.7% among films, against a bar of 2% and 22% for predicting no change", "least_change_taken_as_resolved": "4%"}, "mean coordination number": {"bar": "missed, with an error in a change of 13% (15% among films), against a bar of 10% and 69% for predicting no change", "least_change_taken_as_resolved": "17%"}}}, "density_g_per_cm3": {"mean": 2.653, "standard_error": 0.027, "cells": 6}, "youngs_modulus_gpa": {"mean": 76.26, "standard_error": 2.405, "cells": 6}, "refractive_index": {"mean": 1.613, "standard_error": 0.006, "cells": 4}, "static_dielectric_constant": {"mean": 7.635, "standard_error": 0.441, "cells": 4}, "tauc_gap_ev": {"mean": 6.7, "standard_error": 0.046, "cells": 4}, "mean_coordination": {"mean": 4.298, "standard_error": 0.039, "cells": 6}, "mean_bond_length_angstrom": {"mean": 1.874, "standard_error": 0.006, "cells": 6}, "formation_energy_ev_per_atom": {"mean": -2.827, "standard_error": 0.004, "cells": 6}, "reuss_lower_bound_on_youngs_modulus_gpa": 61.029, "neighbours": {"B": {"O": {"number": 3.09, "median_distance_angstrom": 1.381}}, "Ca": {"O": {"number": 6.857, "median_distance_angstrom": 2.409}}, "Mg": {"O": {"number": 5.171, "median_distance_angstrom": 2.039}}, "O": {"B": {"number": 1.332, "median_distance_angstrom": 1.381}, "Ca": {"number": 0.862, "median_distance_angstrom": 2.409}, "Mg": {"number": 1.177, "median_distance_angstrom": 2.039}}}, "spectrum": {"note": "Near and below the gap it includes the defect states that so fast a quench leaves.", "photon_energy_ev": [5.7, 6.2, 6.7, 7.2, 7.7, 8.2, 8.7, 9.2, 9.7], "epsilon_2": [0.0, 0.003, 0.027, 0.102, 0.281, 0.631, 1.091, 1.798, 2.378]}, "notes_on_the_results": {"remarks": ["HSE06's highest filled and lowest empty levels at Γ, which may be a defect's, lie 6.05, 6.29, 6.12, 6.23 eV apart in the cells. It puts the six levels on each side of the gap 1.24 eV further apart, on average, than r²SCAN does.", "Tauc's line is fitted to the cells' mean r²SCAN spectrum of independent electrons, raised by that much, where α is 30,000 to 200,000 cm⁻¹. α first reaches 10,000 cm⁻¹ at 6.90 eV and 100,000 cm⁻¹ at 8.05 eV.", "The cells' own indices are 1.600, 1.606, 1.627, 1.617, and those cells' mean density is 2.632 g/cm³."]}, "run_times": ["melt and quench on the learned potential PET-MAD-S 1.6 (with VASP's single points, to correct its pressure), 6 runs (98 to 100 atoms): 5,791 to 6,666 s each on 4 vCPUs (AMD EPYC).", "r²SCAN+rVV10 relaxation in VASP, 6 runs (98 to 100 atoms): 277 to 809 s each on 16 vCPUs (AMD EPYC).", "r²SCAN response to a field in VASP, 4 runs (98 to 100 atoms): 579 to 1,231 s each on 16 vCPUs (AMD EPYC, Intel Xeon).", "r²SCAN+rVV10 force constants in VASP, 4 runs (98 to 100 atoms): 622 to 729 s each on 16 vCPUs (AMD EPYC).", "r²SCAN+rVV10 elastic constants in VASP, 6 runs (98 to 100 atoms): 655 to 1,081 s each on 16 vCPUs (AMD EPYC).", "HSE06 levels in VASP, 4 runs (98 to 100 atoms): 110 to 197 s each on 16 vCPUs (AMD EPYC, Intel Xeon).", "r²SCAN optical spectrum in VASP, 4 runs (98 to 100 atoms): 312 to 647 s each on 16 vCPUs (AMD EPYC, Intel Xeon)."]}